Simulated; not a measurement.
{"formula": "YZrMn4Ge4", "space_group": "P4/mmm", "property": "relaxed structure and formation energy", "method": {"name": "r²SCAN", "program": "dft", "known_error": "On magnetic metals in our tests, it missed measured formation enthalpies by 0.08 eV per atom and volumes by 2% on average. Its competing phases and elements may have used any of our builds. Put on one zero, their energies agreed within 0.13 meV per atom in nine of ten, but about one magnetic run in fifty ended in another state."}, "notes": ["A learned potential took the relaxation's first steps, and DFT finished it. No distortion of lower symmetry was looked for, except any that an order of spins or orbitals brings, so the crystal may be unstable against one.", "The hull is built from a list of measured and predicted phases of these elements, in the same method. Most of those were relaxed by a learned potential and then loosely by DFT, which in a few left the potential's cell as it was.", "In our tests the cohesive energies of 22 transition metals missed by 0.4 eV per atom on average, and a compound carries its elements' errors in proportion.", "The states at the Fermi level are averaged over about 0.1 eV.", "A label such as Ge1 counts that element's sites, in the structure's order.", "Our list of phases has no other structure of this formula, so none was compared.", "r²SCAN can give a metal moments that are too large, or that the real one lacks, and can choose the wrong order.", "r²SCAN's large moments on Mn made several metals' volumes over 5% too large in our tests."], "structure": {"cell": {"a": 3.956, "c": 11.007}, "sites": [["Y", "1a", 0, 0, 0], ["Zr", "1d", 0.5, 0.5, 0.5], ["Mn", "4i", 0, 0.5, 0.2549], ["Ge", "2g", 0, 0, 0.3903], ["Ge", "2h", 0.5, 0.5, 0.1161]], "relaxed_in": "r²SCAN", "before_relaxation": {"source": "a calculated one, made by putting other elements into a structure from the Materials Project or the Crystallography Open Database and relaxing it with the learned potential PET-OMat", "space_group": "P4/mmm", "cell": {"a": 3.87, "c": 10.811}, "sites": [["Y", "1a", 0, 0, 0], ["Zr", "1d", 0.5, 0.5, 0.5], ["Mn", "4i", 0, 0.5, 0.2551], ["Ge", "2g", 0, 0, 0.387], ["Ge", "2h", 0.5, 0.5, 0.1196]]}}, "values": {"formation_energy_eV_per_atom": -0.482, "energy_above_hull_meV_per_atom": 58, "cohesive_energy_eV_per_atom": 4.31, "band_gap_eV": 0.0, "states_at_fermi_level_per_eV_per_atom": 0.49, "unenhanced_sommerfeld_coefficient_mJ_per_K2_per_mol_of_atoms": 1.15, "density_g_per_cm3": 6.66, "volume_Å3_per_atom": 17.22, "magnetic_order": "antiferromagnetic", "kind_of_order_is_decided_in_this_method": true, "net_moment_μB_per_formula_unit": 0.0, "dimensions_of_bonding": 3, "is_polar": false, "nearest_neighbours_Å": {"Ge–Ge": 2.42, "Mn–Ge": 2.48, "Zr–Ge": 3.05, "Y–Ge": 3.08}, "neighbours": {"Y": "8 Ge at 3.08 Å and 8 Mn at 3.43 Å", "Zr": "8 Ge at 3.05 Å and 8 Mn at 3.35 Å", "Mn": "4 Ge (2 at 2.48 and 2 at 2.50 Å), 4 Mn at 2.80 Å, 2 Zr at 3.35 Å and 2 Y at 3.43 Å", "Ge1": "1 Ge at 2.42 Å, 4 Mn at 2.48 Å and 4 Zr at 3.05 Å", "Ge2": "4 Mn at 2.50 Å, 1 Ge at 2.56 Å and 4 Y at 3.08 Å"}, "shortest_distances_of_other_pairs_Å": {"Y–Y": 3.96, "Zr–Zr": 3.96}, "lowest_mixture_of_other_formulas": [{"formula": "YMn2Ge2", "space_group": "I4/mmm", "share_of_atoms": 0.5, "formation_energy_eV_per_atom": -0.588, "structure_is_from": "the Materials Project"}, {"formula": "ZrMnGe", "space_group": "P-62m", "share_of_atoms": 0.225, "formation_energy_eV_per_atom": -0.711, "structure_is_by_analogy": true}, {"formula": "Mn5Ge3", "space_group": "P6_3/mcm", "share_of_atoms": 0.2, "formation_energy_eV_per_atom": -0.193, "structure_is_from": "the Materials Project"}, {"formula": "ZrGe2", "space_group": "Cmcm", "share_of_atoms": 0.075, "formation_energy_eV_per_atom": -0.625, "structure_is_from": "the Materials Project"}], "energy_above_that_mixture_meV_per_atom": 58}, "notes_on_the_results": {"notes": ["The formation energy is relative to hcp Y (ferromagnetic in r²SCAN, unlike the real metal; the moments lower that metal by about 40 meV per Y atom), ω-Zr (lower in r²SCAN than its usual form), antiferromagnetic δ-Mn (lower in r²SCAN than its usual form) and diamond Ge."]}, "run_times": {"relaxation_and_ground_state": ["r²SCAN single point, 18 runs (10 atoms): from 9 s (294 k-points, light settings) to 32 s (486 k-points, spin-polarised) on 4 vCPUs, summing to 6.7 min.", "r²SCAN single point, 15 runs (spin-polarised): from 12 s (10 atoms, 588 k-points) to 34 s (20 atoms, 324 k-points) on 16 vCPUs, summing to 4.6 min.", "r²SCAN relaxation, 5 runs (spin-polarised, 6 steps): from 14 s (10 atoms, 256 k-points) to 31 s (20 atoms, 128 k-points) on 16 vCPUs (AMD EPYC), summing to 1.7 min.", "r²SCAN relaxation (10 atoms, 256 k-points, spin-polarised, 6 steps): 79 s on 4 vCPUs (Intel Xeon 6975P-C).", "r²SCAN single point with band energies (10 atoms, 648 k-points, bands at 219 k-points, spin-polarised): 23 s on 16 vCPUs (AMD EPYC).", "Together these used 2.3 vCPU-hours."]}}